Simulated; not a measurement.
{"formula": "SrCaMgCl6", "space_group": "P-31c", "property": "band gap", "method": {"name": "HSE06, without phonons or spin–orbit coupling, but for the values that name the coupling", "program": "dft"}, "values": {"band_gap_eV": 6.87, "gap_type": "direct", "valence_top_at": "Γ", "conduction_bottom_at": "Γ", "least_direct_gap_eV": 6.87, "band_gap_with_spin_orbit_eV": 6.86}, "structure": {"cell": {"a": 6.729, "c": 12.299}, "sites": [["Sr", "2b", 0, 0, 0], ["Ca", "2c", "1/3", "2/3", 0.25], ["Mg", "2d", "2/3", "1/3", 0.25], ["Cl", "12i", 0.0237, 0.3675, 0.6324]], "relaxed_in": "r²SCAN+rVV10", "starting_structure": "a calculated one from the Alexandria database"}, "ground_state": {"method": "r²SCAN+rVV10", "program": "dft", "energy_above_hull_meV_per_atom": 30, "band_gap_eV": 6.16, "magnetic_order": "none"}, "notes_on_the_results": {"notes": ["The gap with spin–orbit coupling is HSE06's, less the 0.01 eV that the coupling takes from the gap in r²SCAN on this structure."], "on_the_method": {"known_error": "In our tests on 19 halides to which it gave over 6 eV, HSE06 was 2 eV narrower than the measured gap on average."}}, "run_times": {"this_property": ["HSE06 single point with band energies (18 atoms, 12 k-points, bands at 3 k-points): 21 s on 16 vCPUs (Intel Xeon).", "r²SCAN single point, 2 runs (18 atoms): 13 s (32 k-points) and 29 s (108 k-points) on 4 vCPUs (Intel Xeon).", "r²SCAN single point with band energies (18 atoms, 32 k-points, bands at 24 k-points): 8 s on 16 vCPUs (Intel Xeon).", "r²SCAN single point with band energies (18 atoms, 32 k-points, bands at 4 k-points): 18 s on 4 vCPUs (Intel Xeon).", "r²SCAN+SOC single point with band energies (18 atoms, 32 k-points, with a search for the band edges over many further k-points): 19 s on 16 vCPUs (Intel Xeon).", "Together these used 17 vCPU-minutes.", "Of these, the runs added for a study of the band edges with spin–orbit coupling (methods run: r²SCAN, r²SCAN+SOC) used 11 vCPU-minutes.", "A calculation may also rest on runs that weren't added for it."]}}